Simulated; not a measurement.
{"formula": "NiPt(CN)6", "space_group": "Fm-3m", "property": "Bader charges", "method": {"name": "r²SCAN, with Bader's analysis of the density", "program": "our DFT code", "known_error": "In our tests on over 100 crystals, our DFT code's and VASP's mean charges of an element differed by 0.01 e in the median, and by about 0.3 e at most, in perchlorates, where our DFT code's match a calculation with all the electrons."}, "notes": ["A Bader charge is not an oxidation state: in a salt it's usually smaller, and in an alloy it also counts how the atoms share the space.", "Our own script averages the atoms' charges, and gives any maximum of the density on a bond between two like atoms of a non-metal or metalloid to those atoms.", "The values leave out spin–orbit coupling.", "The remaining notes are on the crystal's structure and ground state.", "r²SCAN can choose the wrong magnetic order, or give one to a crystal that really has none."], "caution": "The crystal's structure or ground state is in some doubt; see the notes after the results.", "values": {"mean_charges_e": {"Ni": 1.42, "Pt": 1.08, "C": 0.94, "N": -1.36}, "mean_basin_volumes_Å3": {"Ni": 8.5, "Pt": 14.4, "C": 11.0, "N": 19.4}}, "structure": {"cell": {"a": 10.404}, "sites": [["Ni", "4a", 0, 0, 0], ["Pt", "4b", 0.5, 0.5, 0.5], ["C", "24e", 0.3068, 0, 0], ["N", "24e", 0.1963, 0, 0]], "relaxed_in": "r²SCAN", "starting_structure": "a calculated one from the Materials Cloud three-dimensional crystals database, as copied in the data set Massive Atomic Diversity"}, "ground_state": {"method": "r²SCAN", "program": "our DFT code", "energy_above_hull_meV_per_atom": 349, "magnetic_order": "antiferromagnetic"}, "notes_on_the_results": {"notes": ["The basins leave out 27% of the cell, where the density is under 0.001 electrons per bohr³.", "The remaining notes are on the crystal's structure and ground state.", "The spins lie 7.4 Å or more apart and hardly couple, so they would be paramagnetic at all but the lowest temperatures.", "Without a U, the gap in r²SCAN of a compound with moments on an open d shell can be several times too narrow."]}, "run_times": {"this_property": ["Our DFT code, r²SCAN single point with Bader charges (28 atoms, 64 k-points, spin-polarised): 26 s on 16 vCPUs (AMD EPYC)."]}}